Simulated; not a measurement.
{"film": "phosphosilicate glass with one P to eight Si", "guest": "Hf", "charge": "0", "method": "Plane-wave PAW DFT in our DFT code, at Γ, in fixed periodic cells with one added atom of the guest. Many starts were proposed by a learned potential, and r²SCAN found every structure here, with a cutoff of 330 eV, coarse grids and a held total spin. Energies are single points at those structures, with a free spin and the program's search for lower electronic states, in r²SCAN, r²SCAN+rVV10 and PBEsol at 570 eV, and in HSE06 and DD-PBE0 at 510 eV. (The cutoffs are smooth, and the program's warnings quote their upper ends, 10% higher.) Another method may prefer another site, spin or path than r²SCAN's. DD-PBE0 is PBE0 with 1/ε∞ of exact exchange, here 0.46. A full shell with a wide gap was tested for a magnetic state only in r²SCAN. There is no spin–orbit coupling, and no thermal or zero-point term. A cell's highest filled and lowest empty Kohn–Sham levels are given where they lie at the guest, shifted for its images, which can put them outside the gap.", "cells": "The film is modelled by 5 periodic cells, with no surface, which were chosen from 12 for a low energy and a wide gap. Each was built from chosen groups, with no dangling bond, by Wooten, Winer and Weaire's bond switching on our own rough springs, at a chosen 2.2 g/cm³, so its chemistry is assumed, and a deposited film has more defects. The learned potential PET-MAD-S 1.6 then relaxed each, with or without a brief anneal, and kept whichever of 50 or more local disturbances lowered it, and r²SCAN+rVV10 relaxed it to zero stress. This record uses 3 of them.", "check_against_measurements": "This film and charge haven't been checked. In the method's main check, which it missed, singly charged ions' barriers in SiO₂ and As₂Se₃ were about a quarter too low. Six looser comparisons were from 56% too low to 31% too high, and four disputed or doubtful measurements were missed by factors of 2 to 9.", "known_errors": "Cells' barriers scatter by a median 21% of their mean. A missed chain leaves a barrier too high, and a missed site too low. Searched twice as hard from another seed, 11 barriers under 2.8 eV moved by a mean of 7% (37% at worst). Higher ones are usually too high: 11 moved by a mean of 12% (39% at worst), mostly downwards. The RPA, at r²SCAN's structures, differed from 113 full shells' barriers by a mean of 4%, and VASP's r²SCAN from 14 barriers by 1%. In cells four times as large, 9 barriers at charge +1 moved by a mean of 1.4%, and 3 other saddles weren't found again. Real films have rarer and deeper traps, and other defects, than a few small cells do.", "film_alone": {"atoms_in_a_cell": {"Si": 32, "P": 4, "O": 74}, "density_g_per_cm3": 2.31, "r²SCAN_permittivity_at_Γ_as_a_median_of_three_cells": {"static": 4.0, "optical": 2.19}, "gap_at_Γ_eV": {"r²SCAN": 6.0, "r²SCAN+rVV10": 5.88, "PBEsol": 5.3, "HSE06": 7.1, "DD-PBE0": 10.04}}, "definitions": "A cell's barrier is the highest top on the lowest chain of hops found that takes the guest from its lowest site to a site at least 10 Å away, and counts from the lowest site. The search, in r²SCAN, pulled the guest from the low sites in many directions, ran elastic bands between some of them, converged the saddles that mattered, and relaxed to both sides of each. The other methods were run only at the first site and r²SCAN's one or two highest tops, so they can miss their own highest. It's that atom's own barrier, with no field and no other defect. The charge is the whole cell's, and the barrier has no correction for its images. The film's strain energy is that of its atoms as they stand, with the guest taken away, over the untouched film. Its lasting change compares the last site with the first, each emptied and relaxed. Two of the film's atoms count as bonded up to 0.33 Å over their covalent radii's sum, unless both are Si, Ge, B or P and they share two or more N, O or C neighbours. A bond is listed as broken or made only if their distance also changes by over 0.5 Å, and a metal's contacts with metals, Si or Ge aren't listed.", "this_charge's_mean_energy_over_the_stablest_at_mid-gap_eV": {"r²SCAN": 0.0, "HSE06": 0.12}, "mean_barrier_eV": {"r²SCAN": 6.2, "r²SCAN+rVV10": 6.13, "PBEsol": 5.51, "HSE06": 6.3, "DD-PBE0": 6.77}, "methods_spread_percent_of_r²SCAN's": 20, "methods_agree_on_the_cells'_order": false, "rates": {"about": "log₁₀ of the rate a second of such a move, from each method's mean barrier, with an assumed prefactor of 10¹³ a second, no field, and the film and the charge unchanged. An error of 0.2 eV is 1.5 powers of ten at 400 °C.", "100 °C": {"r²SCAN": -70.7, "r²SCAN+rVV10": -69.8, "PBEsol": -61.4, "HSE06": -72.1, "DD-PBE0": -78.4, "r²SCAN's_slowest_and_fastest_cells": [-75.0, -67.6]}, "400 °C": {"r²SCAN": -33.4, "r²SCAN+rVV10": -32.9, "PBEsol": -28.3, "HSE06": -34.2, "DD-PBE0": -37.7, "r²SCAN's_slowest_and_fastest_cells": [-35.8, -31.7]}}, "by_cell": {"cell 1": {"search": "272 pulls (100 of them drawing together atoms of the film that had lost a bond) and 2 bands met 180 sites and 10 converged saddles, in 13,791 force calls, of which the last 7,906 gained little or nothing.", "barrier_eV": {"r²SCAN": 5.97, "r²SCAN+rVV10": 5.86, "PBEsol": 5.17, "HSE06": 6.14, "DD-PBE0": 6.78}, "r²SCAN": {"lowest_site": {"film's_bonds_changed": {"broken": {"P–O": 3}}, "neighbours_Å": "O 1.94, O 2.03, O 2.10, O 2.12, O 2.22", "guest's_Bader_charge_e": 2.57, "cell's_moment_μB": 0, "highest_filled_level": {"over_the_film's_valence_edge_eV": 2.54, "share_on_the_guest": 0.15}, "lowest_empty_level": {"over_the_film's_valence_edge_eV": 4.24, "share_on_the_guest": 0.03}, "film's_strain_energy_eV": 11.16, "atoms_within_3.6_Å_of_the_guest_xyz": "O -0.43 -1.82 -0.53; O -1.90 0.64 0.28; O 0.25 1.60 -1.35; O 1.73 0.47 1.13; O -0.11 -0.73 2.09; P 1.34 0.70 -2.08; P 1.24 -0.17 2.42; P -3.06 0.87 -0.70; O -2.40 0.58 -2.13; Si -1.35 -3.04 -0.07; O 3.18 1.44 -0.85"}, "highest_top": {"distance_from_the_lowest_site_Å": 6.9, "film's_bonds_changed_since_then": {"broken": {"Si–O": 1, "P–O": 1}, "made": {"Si–O": 2, "P–O": 2}}, "neighbours_Å": "O 1.88, O 2.12, O 2.15, O 2.19, O 2.22, O 2.53", "guest's_Bader_charge_e": 2.73, "cell's_moment_μB": 0, "lowest_empty_level": {"over_the_film's_valence_edge_eV": 4.04, "share_on_the_guest": 0.65}, "film's_strain_energy_eV": 17.55, "atoms_within_3.6_Å_of_the_guest_xyz": "O -1.13 0.31 1.47; O -1.40 -1.58 -0.12; O 1.54 1.07 1.05; O -0.09 1.66 -1.42; O 2.01 -0.70 -0.62; O 0.23 -1.68 1.87; Si -2.03 -1.10 1.39; Si 2.86 0.14 0.61; O -1.41 -1.85 -2.45; O -0.22 2.88 1.76; Si 1.27 2.43 2.16; O -2.57 2.35 0.69; O -3.41 -0.31 1.04"}, "hops": [{"top_eV": 2.21, "neighbours_at_the_top_Å": "O 1.92, O 2.03, O 2.05, O 2.15, O 2.29, O 2.39", "next_site_eV": 1.39, "neighbours_there_Å": "O 1.76, O 1.99, O 2.02, O 2.35, O 2.46", "guest_moves_Å": 2.6, "film's_largest_move_Å": 2.2, "lesser_sites_passed": 6}, {"top_eV": 2.66, "neighbours_at_the_top_Å": "O 1.75, O 2.01, O 2.05, O 2.45, O 2.50", "next_site_eV": 1.97, "neighbours_there_Å": "O 1.84, O 1.98, O 2.00, O 2.32, O 2.46, O 2.71", "guest_moves_Å": 2.1, "film's_largest_move_Å": 2.9}, {"top_eV": 5.97, "neighbours_at_the_top_Å": "O 1.88, O 2.12, O 2.15, O 2.19, O 2.22, O 2.53", "next_site_eV": 2.84, "neighbours_there_Å": "O 1.80, O 1.94, O 2.03, O 2.31, O 2.42", "guest_moves_Å": 4.7, "film's_largest_move_Å": 3.8, "lesser_sites_passed": 2}, {"top_eV": 5.71, "neighbours_at_the_top_Å": "O 1.73, O 1.97, O 2.15, O 2.22", "next_site_eV": 2.68, "neighbours_there_Å": "O 1.88, O 1.97, O 2.10, O 2.19, O 2.25, O 2.43, O 2.49", "guest_moves_Å": 3.1, "film's_largest_move_Å": 4.2, "lesser_sites_passed": 4}, {"top_eV": 5.26, "top_is": "the highest point of a pull or a band, as no saddle converged", "neighbours_at_the_top_Å": "O 1.98, O 2.00, O 2.07, O 2.13, O 2.15, O 2.54", "next_site_eV": 2.65, "neighbours_there_Å": "O 1.88, O 1.97, O 2.08, O 2.17, O 2.27, O 2.38, O 2.52", "guest_moves_Å": 0.0, "film's_largest_move_Å": 1.0}, {"top_eV": 3.86, "top_is": "the highest point of a pull or a band, as no saddle converged", "neighbours_at_the_top_Å": "O 1.86, O 1.99, O 2.01, O 2.08, O 2.45, O 2.58, O 2.65", "next_site_eV": 2.68, "neighbours_there_Å": "O 1.93, O 2.04, O 2.05, O 2.11, O 2.20, O 2.41, O 2.50", "guest_moves_Å": 0.7, "film's_largest_move_Å": 1.8, "lesser_sites_passed": 1}], "film's_bonds_changed_at_the_end": {"broken": {"Si–O": 2, "P–O": 1}, "made": {"Si–O": 4, "P–O": 2}}, "lasting_change_in_the_film_eV": 6.09}}, "cell 2": {"search": "281 pulls (90 of them drawing together atoms of the film that had lost a bond) and 6 bands met 148 sites and 9 converged saddles, in 12,192 force calls, of which the last 7,596 gained little or nothing.", "barrier_eV": {"r²SCAN": 6.13, "r²SCAN+rVV10": 6.08, "PBEsol": 5.41, "HSE06": 6.11, "DD-PBE0": 6.39}, "r²SCAN": {"lowest_site": {"film's_bonds_changed": {"broken": {"P–O": 3}}, "neighbours_Å": "O 1.91, O 1.94, O 1.94, O 1.95", "guest's_Bader_charge_e": 2.66, "cell's_moment_μB": 2.0, "guest's_Hirshfeld_moment_μB": 0.06, "highest_filled_level": {"over_the_film's_valence_edge_eV": 2.56, "share_on_the_guest": 0.02}, "lowest_empty_level": {"over_the_film's_valence_edge_eV": 4.73, "share_on_the_guest": 0.04}, "film's_strain_energy_eV": 13.53, "atoms_within_3.6_Å_of_the_guest_xyz": "O 0.00 -1.45 -1.24; O 1.64 -0.29 1.00; O -1.71 -0.14 0.91; O 0.23 1.65 -1.01; Si 1.02 -1.69 -2.46; P -0.89 2.80 -1.27; Si 2.24 0.46 2.26; Si -2.49 -1.44 1.43; O 2.51 -1.18 -2.04; O -1.35 -2.51 1.94; O 1.73 2.02 2.24"}, "highest_top": {"distance_from_the_lowest_site_Å": 3.2, "film's_bonds_changed_since_then": {"made": {"P–O": 3}}, "neighbours_Å": "O 1.89, O 2.34, O 2.37, O 2.38, O 2.42", "guest's_Bader_charge_e": 1.54, "cell's_moment_μB": 0.0, "highest_filled_level": {"over_the_film's_valence_edge_eV": 4.36, "share_on_the_guest": 0.65}, "film's_strain_energy_eV": 8.57, "atoms_within_3.6_Å_of_the_guest_xyz": "O -1.07 -1.01 -1.18; O 1.74 1.49 -0.50; O 2.04 -0.41 1.12; O -0.57 2.23 -0.63; O 0.95 -2.21 -0.27; Si 2.92 0.54 0.13; P -0.33 -2.41 -1.81; Si 1.99 -2.11 0.93; Si 0.94 2.87 -0.83; O -2.99 1.62 0.17; Si -2.03 2.85 -0.16; O 1.26 2.36 2.40"}, "hops": [{"top_eV": 3.1, "top_is": "the highest point of a pull or a band, as no saddle converged", "neighbours_at_the_top_Å": "O 1.88, O 1.92, O 2.02, O 2.19", "next_site_eV": 1.06, "neighbours_there_Å": "O 1.91, O 1.91, O 1.94, P 2.57", "guest_moves_Å": 0.2, "film's_largest_move_Å": 1.8}, {"top_eV": 3.08, "neighbours_at_the_top_Å": "O 1.94, O 1.95, O 1.98", "next_site_eV": 2.24, "neighbours_there_Å": "O 1.93, O 1.98, O 2.09, O 2.19", "guest_moves_Å": 0.4, "film's_largest_move_Å": 3.1}, {"top_eV": 5.31, "top_is": "the highest point of a pull or a band, as no saddle converged", "neighbours_at_the_top_Å": "O 1.96, O 2.25, O 2.42, O 2.44, O 2.76", "next_site_eV": 3.31, "neighbours_there_Å": "O 1.97, O 2.01, O 2.39, O 2.85", "guest_moves_Å": 1.8, "film's_largest_move_Å": 1.0, "lesser_sites_passed": 3}, {"top_eV": 6.13, "neighbours_at_the_top_Å": "O 1.89, O 2.34, O 2.37, O 2.38, O 2.42", "next_site_eV": 4.01, "neighbours_there_Å": "O 1.87, O 2.23, O 2.52, P 2.69, O 2.79", "guest_moves_Å": 1.5, "film's_largest_move_Å": 3.8, "lesser_sites_passed": 1}, {"top_eV": 5.62, "neighbours_at_the_top_Å": "O 1.86, O 2.39, O 2.99", "next_site_eV": 4.25, "neighbours_there_Å": "O 1.86, O 2.15, O 2.51, O 2.74", "guest_moves_Å": 6.5, "film's_largest_move_Å": 3.2, "lesser_sites_passed": 3}, {"top_eV": 4.82, "neighbours_at_the_top_Å": "O 1.88, O 2.18, O 2.70, O 2.86", "next_site_eV": 4.68, "neighbours_there_Å": "O 1.93, O 2.20, O 2.48, O 2.85, O 2.99", "guest_moves_Å": 1.0, "film's_largest_move_Å": 1.0}], "film's_bonds_changed_at_the_end": {"broken": {"Si–O": 1, "P–O": 1}, "made": {"Si–O": 1, "P–O": 3}}, "lasting_change_in_the_film_eV": 0.27}}, "cell 3": {"search": "288 pulls (97 of them drawing together atoms of the film that had lost a bond) and 7 bands met 172 sites and 9 converged saddles, in 13,584 force calls, of which the last 7,557 gained little or nothing.", "barrier_eV": {"r²SCAN": 6.51, "r²SCAN+rVV10": 6.45, "PBEsol": 5.95, "HSE06": 6.66, "DD-PBE0": 7.15}, "r²SCAN": {"lowest_site": {"film's_bonds_changed": {"broken": {"P–O": 3}, "made": {"Si–O": 1}}, "neighbours_Å": "O 1.91, O 1.95, O 2.00, O 2.00, O 2.24", "guest's_Bader_charge_e": 2.71, "cell's_moment_μB": 2.0, "guest's_Hirshfeld_moment_μB": 0.07, "highest_filled_level": {"over_the_film's_valence_edge_eV": 2.98, "share_on_the_guest": 0.02}, "lowest_empty_level": {"over_the_film's_valence_edge_eV": 5.12, "share_on_the_guest": 0.06}, "film's_strain_energy_eV": 13.87, "atoms_within_3.6_Å_of_the_guest_xyz": "O 1.23 -1.18 0.85; O -0.53 1.22 1.42; O -1.66 -1.10 0.01; O 1.18 1.29 -0.97; O -0.33 -1.00 -1.98; Si -1.49 -2.21 -1.15; Si 2.09 2.57 -0.73; O -0.30 -3.31 -1.06; Si 2.27 -2.23 1.45; P -1.23 2.20 2.45; Si 0.08 -0.70 -3.52"}, "highest_top": {"distance_from_the_lowest_site_Å": 9.6, "film's_bonds_changed_since_then": {"broken": {"Si–O": 1, "P–O": 1}, "made": {"P–O": 3}}, "neighbours_Å": "O 1.75, O 2.20, O 2.26, O 2.52, O 2.74, O 2.86", "guest's_Bader_charge_e": 2.02, "cell's_moment_μB": 0.0, "guest's_Hirshfeld_moment_μB": 0.57, "lowest_empty_level": {"over_the_film's_valence_edge_eV": 5.55, "share_on_the_guest": 0.46}, "film's_strain_energy_eV": 10.23, "atoms_within_3.6_Å_of_the_guest_xyz": "O 1.16 1.19 0.55; O 0.55 -1.86 -1.04; O -1.04 1.69 -1.09; O -0.18 -2.20 1.23; O -0.62 0.26 2.66; O 0.81 0.88 -2.60; P 0.33 -2.98 -0.06; Si -2.05 0.95 2.25; Si -1.34 2.91 0.02; Si -0.61 1.65 -2.70; O -2.05 2.26 1.27; O 1.95 -0.03 2.83; O 3.09 0.50 -1.47; O -3.09 -1.67 -0.32; Si 2.22 1.66 -2.23"}, "hops": [{"top_eV": 5.74, "top_is": "the highest point of a pull or a band, as no saddle converged", "neighbours_at_the_top_Å": "O 1.84, O 1.90, O 2.19, O 2.21, O 2.28", "next_site_eV": 1.09, "neighbours_there_Å": "O 1.89, O 1.94, O 1.94, O 2.13, O 2.46", "guest_moves_Å": 2.8, "film's_largest_move_Å": 2.4, "lesser_sites_passed": 1}, {"top_eV": 5.58, "neighbours_at_the_top_Å": "O 1.98, O 1.99, O 2.11, O 2.38, O 2.38, O 2.83", "next_site_eV": 4.3, "neighbours_there_Å": "O 1.95, O 1.96, O 1.96, O 2.08, O 2.29", "guest_moves_Å": 3.3, "film's_largest_move_Å": 2.0, "lesser_sites_passed": 4}, {"top_eV": 4.61, "neighbours_at_the_top_Å": "O 1.83, O 2.02, O 2.11, O 2.22, O 2.34", "next_site_eV": 3.17, "neighbours_there_Å": "O 1.85, O 1.99, O 2.11, O 2.33", "guest_moves_Å": 1.5, "film's_largest_move_Å": 1.6, "lesser_sites_passed": 1}, {"top_eV": 5.21, "neighbours_at_the_top_Å": "O 1.76, O 2.19, O 2.24, O 2.34, O 2.91", "next_site_eV": 4.35, "neighbours_there_Å": "O 1.84, O 2.19, O 2.21, O 2.23, O 2.40", "guest_moves_Å": 2.9, "film's_largest_move_Å": 3.5, "lesser_sites_passed": 1}, {"top_eV": 6.51, "neighbours_at_the_top_Å": "O 1.75, O 2.20, O 2.26, O 2.52, O 2.74, O 2.86", "next_site_eV": 4.95, "neighbours_there_Å": "O 1.86, O 2.01, O 2.17, O 2.40, O 2.43", "guest_moves_Å": 3.3, "film's_largest_move_Å": 4.6, "lesser_sites_passed": 3}, {"top_eV": 5.78, "neighbours_at_the_top_Å": "O 1.95, O 2.02, O 2.22, O 2.45, O 2.48, O 2.85", "next_site_eV": 5.61, "neighbours_there_Å": "O 1.92, O 2.05, O 2.30, O 2.33, O 2.48, O 2.60", "guest_moves_Å": 1.8, "film's_largest_move_Å": 1.7, "lesser_sites_passed": 2}], "film's_bonds_changed_at_the_end": {"broken": {"Si–O": 1, "P–O": 1}, "made": {"Si–O": 1, "P–O": 3}}, "lasting_change_in_the_film_eV": 5.47}}}, "doubts": ["Some of these results are doubtful; see the notes after them."], "notes_on_the_results": {"doubts": ["In cell 1 the guest leaves the film damaged, so a lower way probably exists, which may be a collective one.", "At the highest top in cell 2, the state in r²SCAN, r²SCAN+rVV10 and PBEsol has a moment of about 0 μB, but the structure was found with 2.", "At the highest top in cell 3, in r²SCAN, r²SCAN+rVV10, PBEsol, HSE06 and DD-PBE0, an electron lies in the film, away from the guest.", "At the highest top in cell 3, the state in r²SCAN, r²SCAN+rVV10, PBEsol, HSE06 and DD-PBE0 has a moment of about 0 μB, but the structure was found with 2.", "In cell 3 the guest leaves the film damaged, so a lower way probably exists, which may be a collective one."]}, "run_times": ["further relaxations at one charge, in r²SCAN at the searches' cutoff, in our DFT code, 3 runs (111 atoms): 95 to 175 s each on one H100.", "a stretch of the search for hops, in r²SCAN at the searches' cutoff, in our DFT code, 6 runs (111 atoms): 379 to 2,103 s each on one H100.", "searches for saddles and their ends with a learned potential, and not DFT, 6 runs (111 atoms): 622 to 836 s each on one shared H100.", "single points in r²SCAN, with the search for lower states, in our DFT code, 12 runs (110 to 111 atoms): 134 to 1,632 s each on 8 vCPUs (AMD EPYC 9755).", "single points in r²SCAN, then r²SCAN+rVV10, then PBEsol, with the search for lower states, in our DFT code, 6 runs (111 atoms): 259 to 500 s each on 8 vCPUs (AMD EPYC 9755).", "single points in HSE06, then DD-PBE0, with the search for lower states, in our DFT code, 6 runs (111 atoms): 31 to 50 s each on one H100.", "relaxations of the film with the guest taken out, in r²SCAN at the searches' cutoff, in our DFT code, 3 runs (110 atoms): 378 to 603 s each on 4 vCPUs (AMD EPYC 9755).", "bands that could complete a lower chain, in r²SCAN at the searches' cutoff, in our DFT code, 2 runs (111 atoms): 51 to 74 s each on one H100."]}